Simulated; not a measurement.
{"formula": "BaBe2Si2O7", "space_group": "Pmn2_1", "property": "point defect", "of": {"defect": "Si vacancy"}, "method": {"name": "r²SCAN supercell at one k-point, searched from several starting structures in PBEsol, corrected for its size, and set against HSE06's band edges", "program": "VASP 6.6.1, with our DFT code for the band edges and the permittivity, and pydefect 0.10.1 for the correction"}, "notes": ["Charges from +2 to −4 were calculated, in a supercell of 96 atoms whose images lie 9.8 Å apart. There, at one mean-value k-point, away from Γ, VASP relaxed 58 defect structures with PBEsol, and then, with r²SCAN, the best at each charge that the defect held. A relaxation stops, often at its first step in the second functional, once it is predicted to gain under 4 meV more in the first or 8 meV in the second, and that gain is counted. One that runs out of steps may have up to 50 meV left. The size correction (after Kumagai and Oba) uses a static permittivity of 8.7 to 9.5 by axis.", "At a charge of −2 or above, the vacancy's holes can bond the anions around it in many ways. So further starting structures brought those anions together, or moved one towards the empty site. The most promising new structures, if any, were also relaxed in r²SCAN, and count where it finds them clearly lower. A still lower one isn't ruled out.", "The remaining notes are on the crystal's structure and ground state.", "The gap in r²SCAN is typically 20 to 30% too narrow, by our tests."], "caution": "Some of these results are doubtful; see the notes after them.", "values": {"host_band_gap_eV": 7.64, "stable_charges": [2, 1, 0, -1, -2, -3, -4], "further_charges_may_be_stable": true, "transition_levels": [{"charges": "+2/+1", "above_valence_band_eV": 1.63, "below_conduction_band_eV": 6.0}, {"charges": "+1/0", "above_valence_band_eV": 2.15, "below_conduction_band_eV": 5.49}, {"charges": "0/-1", "above_valence_band_eV": 3.09, "below_conduction_band_eV": 4.55}, {"charges": "-1/-2", "above_valence_band_eV": 3.22, "below_conduction_band_eV": 4.42}, {"charges": "-2/-3", "above_valence_band_eV": 4.19, "below_conduction_band_eV": 3.44}, {"charges": "-3/-4", "above_valence_band_eV": 4.28, "below_conduction_band_eV": 3.35}], "formation_energy_with_fermi_level_at_valence_band_top_eV": {"+2": 2.01, "+1": 3.64, "0": 5.79, "-1": 8.88, "-2": 12.1, "-3": 16.29, "-4": 20.57}, "formation_energy_with_fermi_level_in_mid_gap_eV": 4.46, "growth_for_these_energies": {"favours_the_defect": "most", "chemical_potentials_from_elements_at_0_K_eV": {"Si": -7.39}, "in_equilibrium_with": ["O₂ gas at 1000 K and 1 bar", "solid BaBeSiO₄ from our own calculations", "solid BeO from the Materials Project"]}, "opposite_growth": {"chemical_potentials_from_elements_at_0_K_eV": {"Si": 0.0}, "in_equilibrium_with": ["elemental Si"], "adds_to_formation_energy_eV": 7.39}, "unpaired_electrons": {"+2": 0, "+1": 1, "0": 0, "-1": 1, "-2": 0, "-3": 1, "-4": 0}, "capture_of_a_carrier": {"charge_before": -3, "captures": "hole", "zero_phonon_line_eV": 4.19, "relaxation_energy_eV": 2.71, "mean_phonon_energy_meV": 27, "huang_rhys_factor": 100.4, "classical_barrier_to_nonradiative_capture_eV": 0.2, "emission_peak_if_radiative_eV": 1.48, "emission_width_at_300_K_eV": 0.92}}, "structure": {"cell": {"a": 11.648, "b": 4.918, "c": 4.675}, "sites": [["Ba", "2a", 0, 0.2027, 0], ["Be", "4b", 0.2491, 0.8308, 0.007], ["Si", "4b", 0.1285, 0.675, 0.5209], ["O", "2a", 0, 0.7751, 0.4093], ["O", "4b", 0.133, 0.7302, 0.8603], ["O", "4b", 0.1394, 0.3553, 0.4522], ["O", "4b", 0.2231, 0.8663, 0.3579]], "relaxed_in": "r²SCAN", "starting_structure": "a measured one from the Crystallography Open Database"}, "ground_state": {"method": "r²SCAN", "program": "our DFT code", "energy_above_hull_meV_per_atom": 0, "magnetic_order": "none"}, "notes_on_the_results": {"notes": ["Aligned by the mean electrostatic potential, HSE06's valence-band top lies 0.85 eV below r²SCAN's, and its conduction-band bottom 0.18 eV above r²SCAN's, whose gap is 6.60 eV with the supercell's settings. Unless it is said below, a deep level stays put while those edges move, so its depth changes by that edge's shift.", "At a charge of −4, its 4 nearest O (at first 1.61 to 1.66 Å away) move by 0.3 to 0.9 Å outwards. At a charge of −3, with one unpaired electron and 78% of the atoms' spin on one O, its 4 nearest O (at first 1.61 to 1.66 Å away) move by 0.2 to 0.9 Å outwards. At a charge of −2, its 4 nearest O (at first 1.61 to 1.66 Å away) move by up to 0.4 Å outwards and 0.2 Å inwards, and two O have formed a bond of 1.50 Å. At a charge of −1, with one unpaired electron and 81% of the atoms' spin on two O, its 4 nearest O (at first 1.61 to 1.66 Å away) move by up to 0.3 Å outwards and 0.5 Å inwards, and two O have formed a bond of 1.43 Å. At a charge of 0, one O atom nearby moves 1.5 Å, into the empty site, and then has 2 O at 1.42 to 1.51 Å.", "At a charge of −3 the defect can capture a hole from the valence-band top, which frees 4.19 eV. The atoms then move, by 11.6 amu^½ Å in mass-weighted distance, and give 2.71 eV to phonons, so the emission peaks at 1.48 eV. Of that relaxation, 0.43 eV is the correction for the cell's size, mostly for the ions' polarisation beyond it. The motion and its forces are only those within the cell. By the forces that set off that motion, the phonons' mean energy is 27 meV, and so the Huang–Rhys factor is 100. That makes the band 0.64 eV wide at half its height in the cold, and 0.92 eV at 300 K. The two states' parabolas cross 0.20 eV up, which is the classical barrier to capture without light. Any error in HSE06's gap passes into these energies. Stiff modes rule the phonons' mean energy, so the Huang–Rhys factor is a lower bound. The hole is taken from its band's edge, though by this method it first traps itself in this crystal, by 0.97 eV, which would lower the zero-phonon line by as much. In our tests in GaN, this method's emission peaks were 0.15 to 0.9 eV too low.", "With the Fermi level at the conduction-band bottom, Be on Si's site and a distant vacancy of Be together cost 3.6 eV less, so there this vacancy may turn into such a pair.", "O₂ is taken as no richer than at 1000 K and 1 bar, and all else is at 0 K. With the Fermi level less than 2.49 eV below the conduction-band bottom its energy is below zero, so it would form until it had pushed the Fermi level back.", "The size correction reaches 3.9 eV, so the energy at a charge of −3 and −4 is less sure. The charges −1 and −3 are stable by 0.07 eV at most, which is within this method's error, so they may not all be stable. Its structure at a charge of +2 and +1 isn't described here, and may differ by bonds that are broken or made. Only the nearest neighbours are listed, so longer bonds may be left out. HSE06 often makes so wide a gap too narrow, by a few tenths of an eV or, in the widest, by over 2 eV, so levels may lie further from one edge or both than is given, and one just inside the true gap may be missed. The edges' error also passes into the formation energies of charged states, and of those with a shallow or localised carrier."], "on_the_method": {"known_error": "This sort of defect wasn't checked systematically, but donors' levels deeper than 0.1 eV were 0.4 eV from measured ones on average, and anion vacancies' 0.6 eV; formation energies were 0.5 eV off for Schottky and Frenkel pairs, nearly all in halides, and a like calculation of neutral oxygen vacancies was 0.8 eV off."}}, "run_times": {"this_property": ["Our DFT code, r²SCAN single point (24 atoms, 32 k-points): 13 s on 4 vCPUs (AMD EPYC).", "Our DFT code, HSE06 single point with band energies (24 atoms, 18 k-points, bands at 2 k-points): 61 s on 16 vCPUs (AMD EPYC).", "Our DFT code, r²SCAN single point with band energies (24 atoms, 72 k-points, bands at 4 k-points): 24 s on 4 vCPUs (AMD EPYC).", "Our DFT code, r²SCAN DFPT Γ-point phonons, permittivity and Born charges with their ground state (24 atoms, 32 k-points, further k-points of its own for the field's response): 42 s on 16 vCPUs (AMD EPYC).", "pydefect, finite-size charge corrections, 51 runs: 2 to 4 s each on 4 vCPUs, summing to 2.1 min.", "Its runs, timed or not, include those on the perfect crystal, and any on an element, but not those behind its hull of competing phases."]}}